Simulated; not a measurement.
{"formula": "BaAl3Br12", "space_group": "R3c", "property": "relaxed structure and formation energy", "method": {"name": "r²SCAN+rVV10", "program": "dft", "known_error": "On compounds with a large volume per atom in our tests, it missed measured formation enthalpies by 0.06 eV per atom and volumes by 1.7% on average. Its competing phases and elements may have used any of our builds. Put on one zero, their energies agreed within 0.13 meV per atom in nine of ten, but about one magnetic run in fifty ended in another state."}, "notes": ["The hull is built from a list of measured and predicted phases of these elements, in the same method. Most of those were relaxed by a learned potential and then loosely by DFT, which in a few left the potential's cell as it was.", "The states at the Fermi level are averaged over about 0.1 eV.", "A label such as Br1 counts that element's sites, in the structure's order.", "The formation energy is relative to bcc Ba, fcc Al and solid Br₂.", "Our list of phases has no other structure of this formula, so none was compared.", "Without a U, r²SCAN+rVV10 can turn an insulating oxide or halide with moments into a metal.", "r²SCAN+rVV10 can give a metal moments that are too large, or that the real one lacks, and can choose the wrong order."], "caution": "Some of these results are doubtful; see the notes after them.", "structure": {"cell": {"a": 11.463, "c": 33.781}, "sites": [["Ba", "6a", 0, 0, 0], ["Al", "18b", 0.0118, 0.3788, 0.2781], ["Br", "18b", 0.0437, 0.5255, 0.9526], ["Br", "18b", 0.0712, 0.5403, 0.7262], ["Br", "18b", 0.1183, 0.242, 0.9325], ["Br", "18b", 0.1718, 0.3175, 0.1681]], "relaxed_in": "r²SCAN+rVV10", "before_relaxation": {"source": "a calculated one from the Alexandria database", "space_group": "R3c", "cell": {"a": 12.187, "c": 35.588}, "sites": [["Ba", "6a", 0, 0, 0], ["Al", "18b", 0.0075, 0.4039, 0.2784], ["Br", "18b", 0.0146, 0.4851, 0.9525], ["Br", "18b", 0.0817, 0.5262, 0.7302], ["Br", "18b", 0.0874, 0.2217, 0.9307], ["Br", "18b", 0.1652, 0.3406, 0.1664]]}}, "values": {"formation_energy_eV_per_atom": -1.348, "energy_above_hull_meV_per_atom": 83, "cohesive_energy_eV_per_atom": 3.3, "band_gap_eV": 0.0, "states_at_fermi_level_per_eV_per_atom": 0.78, "unenhanced_sommerfeld_coefficient_mJ_per_K2_per_mol_of_atoms": 1.84, "density_g_per_cm3": 3.05, "volume_Å3_per_atom": 40.05, "magnetic_order": "ferromagnetic", "kind_of_order_is_decided_in_this_method": false, "net_moment_μB_per_formula_unit": 1.0, "dimensions_of_bonding": 3, "is_polar": true, "nearest_neighbours_Å": {"Al–Br": 2.27, "Ba–Br": 3.29}, "neighbours": {"Ba": "9 Br (3 at 3.29, 3 at 3.31 and 3 at 3.47 Å)", "Al": "4 Br (1 at 2.27 and 3 at 2.32 Å) [AlBr₄ tetrahedron, angles 105 to 115°]", "Br1": "1 Al at 2.27 Å", "Br2": "1 Al at 2.32 Å and 1 Ba at 3.29 Å", "Br3": "1 Al at 2.32 Å and 1 Ba at 3.31 Å", "Br4": "1 Al at 2.32 Å and 1 Ba at 3.47 Å"}, "lowest_mixture_of_other_formulas": [{"formula": "BaAl2Br8", "space_group": "P2/c", "share_of_atoms": 0.688, "formation_energy_eV_per_atom": -1.628, "structure_is_by_analogy": true}, {"formula": "AlBr3", "space_group": "C2/m", "share_of_atoms": 0.25, "formation_energy_eV_per_atom": -1.246, "structure_is_by_analogy": true}, {"formula": "Br2", "share_of_atoms": 0.062}], "energy_above_that_mixture_meV_per_atom": 83}, "notes_on_the_results": {"notes": ["DFT reaches this structure both by itself and after a learned potential has taken the relaxation's first steps. No distortion of lower symmetry was looked for, except any that an order of spins or orbitals brings, so the crystal may be unstable against one.", "The crystal's relaxation moved far from the starting structure.", "Through its 9 Br, Ba shares edges with 3 Al, and corners with 3 Al. Through its 4 Br, Al shares an edge with 1 Ba, and a corner with 1 Ba.", "The AlBr₃ in the mixture lies 26 meV per atom below a measured form, which is in space group P2_1/c (COD 1557154).", "The magnetic order is undecided, since a rougher run with opposed spins, which are slight within the atomic spheres, ended near or below parallel spins and wasn't followed up.", "Any gap is under 0.05 eV. Its Fermi level lies less than 0.1 eV below a gap of about 5.2 eV, with 2 holes between them for every 32 atoms."]}, "run_times": {"relaxation_and_ground_state": ["The learned potential PET-MAD, first guess at the structure, which DFT may not use (32 atoms): 19 s on 4 vCPUs (AMD EPYC).", "r²SCAN+rVV10 single point, 12 runs: from 14 s (32 atoms, 2×2×2 k-mesh, spin-polarised) to 1.8 min (32 atoms, 25 k-points, spin-polarised, light settings) on 16 vCPUs (Intel Xeon), summing to 7.8 min.", "r²SCAN+rVV10 relaxation, 6 runs (32 atoms): from 47 s (108 k-points, 2 steps) to 3.2 min (50 k-points, spin-polarised, 9 steps) on 16 vCPUs (Intel Xeon), summing to 9.2 min.", "r²SCAN+rVV10 single point with band energies, 2 runs (32 atoms, 108 k-points, spin-polarised): 2.0 min (bands at 19 k-points) and 4.6 min (bands at 39 k-points) on 16 vCPUs (Intel Xeon).", "Together these used 6.3 vCPU-hours."]}}